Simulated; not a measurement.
{"material": "Sn on InGaP₂(110)", "family": "semiconductors under one contact", "design": {"semiconductor": "InGaP2", "face": "(110)", "contact": "Sn"}, "name": "Sn on InGaP₂(110)", "semiconductor": "InGaP2", "semiconductor_face": "(110)", "contact": "Sn", "contact_structure": "white tin", "contact_space_group": "I4_1/amd", "spin": "none, so any magnetic order is left out", "terminating_element": null, "segregated_element": null, "method": "Periodic cells of alternating semiconductor and contact, each with two interfaces and its own orientation of the contact, which takes the strain. The learned potential PET-MAD chose each cell's endings and arrangement. Our DFT code then relaxed all but the semiconductor's middle in r²SCAN (PAW, 480 eV). A barrier joins r²SCAN's Fermi level to the bulk's HSE06 band edges through the electrostatic potential in that middle, with spin–orbit coupling in the valence edge. It and the interface energy are means of the cell's two interfaces. The interface energy is against the bulk semiconductor and the strained contact, whose strain energy is the learned potential's, at the chemical potentials given, which are in the middle of any range that is left free, and against the pure element for any added atoms. That with no reservoir has each cell at the potentials that favour it least, of those that the two crystals allow with the difference between the two mixed elements held as given. A relaxation has settled once its forces are under 0.12 eV/Å and the next step promises under 0.03 eV, or once they are under 0.35 eV/Å and two steps have gained under 0.03 eV.", "check_against_measurements": {"summary": "The calculated electron barriers were compared with 84 published values, for cleanly laid metals and a few silicides on 16 semiconductors, and their difference between two semiconductors under one contact was 0.42 eV off (root mean square), or 0.38 eV without two partly finished cases. Diamond, SiC, GaN and ZnO were then set aside, as their barriers had been 0.6 to 1.2 eV off in separate checks of changing the contact, and on the other eleven it was 0.30 eV off, against 0.58 eV for predicting none, with barriers that were 0.16 eV too low on average, and nearly 0.4 eV on ZnS, ZnTe and CdTe. The difference between two contacts on one III–V crystal was worse than predicting none, and so was that between two nitrides or other such compounds on Si or Ge. On Ge, counting a later comparison, six of the seven contacts that were calculated under 0.35 eV measure 0.49 to 0.60. The ordered alloys, InAs, GaSb, AlSb, AlP, BP, BAs, BeTe, CdSe, the polar faces of CdS, compound contacts on any of these but Si and Ge, hole barriers, interface energies and the effect of changing the face are unchecked.", "properties": {"electron barrier": {"bar": "missed, with an error in a change of 0.42 eV, against a bar of 0.40 and 1.50 for predicting no change, once two partly finished cases are counted", "least_change_taken_as_resolved": "0.45 eV"}}, "failed": {"a barrier's change between two contacts on one III–V crystal": "an error in a change of 0.22 eV, against a bar of 0.40 and 0.17 for predicting no change", "a barrier's change between two nitrides or other such compounds on Si or Ge": "an error in a change of 0.36 eV, against a bar of 0.40 and 0.26 for predicting no change"}}, "notes": ["every interface is clean and at 0 K; the search lets the outer 3 to 4 Å of each crystal mix, which for a reactive metal can take up most or all of the contact, as that may be only 11 Å thick", "the search is short and can miss the lowest arrangement, and the barriers have no image lowering or band bending", "the k-mesh is shifted to leave out the zone's centre, so states at a band's very edge aren't sampled; a negative barrier means that the Fermi level lies in the band, and its size is rough", "VASP supplied the band edges' small steps from the k-mesh to the true extrema, and the spin–orbit shift", "the two mixed elements' chemical potentials differ as the energies of formation of InP and GaP do, or as nearly as the contact allows", "InGaP₂ is an ordered crystal, which stands for the alloy with equal parts"], "caution": "Some of these results are doubtful; see the notes after them.", "electron_barrier_eV": 0.87, "hole_barrier_eV": 0.86, "hse06_band_gap_eV": 1.73, "interface_energy_J_per_m2": 0.51, "interface_energy_with_no_reservoir_J_per_m2": 0.53, "values_are": "means over the cells", "cells_without_a_result": 0, "barrier_standard_error_eV": 0.07, "barrier_standard_error_is": "from the 0.14 eV by which such a contact's cells usually scatter", "chemical_potentials_against_the_elements_eV": {"In": -0.35, "Ga": -0.64, "P": -0.35, "Sn": 0.0}, "cells": [{"contact_face": "(101)", "contact_strains_percent": [-0.3, -2.9], "area_angstrom2": 114.3, "formula": "Ga30In33P65Sn51", "electron_barrier_eV": 0.89, "hole_barrier_eV": 0.84, "interface_energy_J_per_m2": 0.55, "rough_electron_barriers_at_the_semiconductors_upper_and_lower_faces_from_the_field_in_its_middle_eV": [0.7, 1.08], "k_mesh": [6, 2, 1], "largest_force_eV_per_angstrom": 0.083, "relaxation_settled": true, "thickest_mixed_layer_angstrom": 0.0, "contact_atoms": 51, "contact_atoms_over_3.6_angstrom_from_the_semiconductors": 32, "structure_from_the_learned_potential": {"lattice_angstrom": [[0.0, 5.714, 0.0], [-20.01, 0.0, 0.0], [0.166, -2.661, 39.103]], "species": ["Sn", "Sn", "Sn", "Sn", "Sn", "Sn", "Sn", "Sn", "Sn", "Sn", "Sn", "Sn", "Sn", "Sn", "Sn", "Sn", "Sn", "Sn", "In", "P", "In", "In", "In", "P", "In", "P", "P", "P", "P", "P", "P", "P", "Ga", "P", "Ga", "Ga", "Ga", "Ga", "In", "In", "In", "In", "In", "P", "P", "P", "P", "P", "Ga", "P", "Ga", "P", "Ga", "P", "Ga", "P", "Ga", "P", "P", "In", "P", "In", "P", "In", "P", "In", "P", "In", "Ga", "P", "Ga", "P", "Ga", "P", "Ga", "P", "Ga", "P", "P", "In", "P", "In", "P", "In", "P", "In", "P", "In", "Ga", "P", "Ga", "P", "Ga", "P", "Ga", "P", "Ga", "P", "P", "In", "P", "In", "P", "In", "P", "In", "P", "In", "Ga", "P", "Ga", "P", "Ga", "P", "Ga", "P", "Ga", "P", "P", "P", "P", "P", "P", "In", "In", "In", "In", "In", "Ga", "Ga", "P", "Ga", "Ga", "Ga", "P", "P", "P", "P", "P", "P", "P", "In", "P", "P", "In", "In", "Sn", "Sn", "Sn", "Sn", "Sn", "Sn", "Sn", "Sn", "Sn", "Sn", "Sn", "Sn", "Sn", "Sn", "Sn", "Sn", "Sn", "Sn", "Sn", "Sn", "Sn", "Sn", "Sn", "Sn", "Sn", "Sn", "Sn", "Sn", "Sn", "Sn", "Sn", "Sn", "Sn"], "cartesian_positions_angstrom": [[-18.051, 4.734, -17.884], [-14.653, 1.81, -17.566], [-11.736, 4.499, -17.685], [-4.931, 4.543, -17.621], [-1.627, 1.894, -17.59], [-9.276, 1.696, -17.29], [-7.174, 3.483, -16.021], [-19.377, 3.24, -15.809], [-10.399, 1.36, -14.62], [-14.324, 1.805, -14.659], [-12.515, 5.07, -14.611], [-1.857, 1.541, -14.631], [-3.866, 5.166, -14.627], [-15.773, 4.792, -14.549], [-17.438, 1.612, -14.45], [-5.906, 1.461, -14.424], [-8.117, 5.438, -14.125], [-19.674, 5.518, -14.06], [-10.066, 2.803, -12.157], [-12.036, 4.414, -12.051], [-2.015, 2.898, -12.111], [-5.943, 2.844, -12.021], [-14.016, 2.855, -11.958], [-3.999, 4.481, -12.03], [-17.921, 2.803, -11.952], [-15.986, 4.439, -11.934], [-8.02, 4.299, -11.86], [-19.94, 4.343, -11.828], [-10.019, 1.304, -10.07], [-1.991, 1.334, -10.065], [-13.982, 1.283, -9.995], [-6.0, 1.299, -10.006], [-11.993, 5.687, -10.029], [-17.994, 1.29, -9.947], [-3.987, 5.735, -10.014], [-8.019, 5.725, -9.97], [-15.988, 5.733, -9.957], [0.002, 5.739, -9.929], [-10.002, 2.836, -8.036], [-5.999, 2.861, -8.012], [-2.01, 2.847, -8.023], [-13.985, 2.858, -8.001], [-18.006, 2.878, -7.984], [-11.99, 4.406, -8.01], [-3.995, 4.414, -8.013], [-8.01, 4.403, -7.989], [-15.99, 4.399, -7.986], [-0.012, 4.403, -7.972], [-16.008, 0.0, -6.003], [-18.009, 1.308, -6.003], [-12.006, 0.0, -6.003], [-14.007, 1.308, -6.003], [-8.004, 0.0, -6.003], [-10.005, 1.308, -6.003], [-4.002, 0.0, -6.003], [-6.003, 1.308, -6.003], [0.0, 0.0, -6.003], [-2.001, 1.308, -6.003], [-16.008, 4.406, -4.002], [-18.009, 2.857, -4.002], [-12.006, 4.406, -4.002], [-14.007, 2.857, -4.002], [-8.004, 4.406, -4.002], [-10.005, 2.857, -4.002], [-4.002, 4.406, -4.002], [-6.003, 2.857, -4.002], [0.0, 4.406, -4.002], [-2.001, 2.857, -4.002], [-16.008, 0.0, -2.001], [-18.009, 1.308, -2.001], [-12.006, 0.0, -2.001], [-14.007, 1.308, -2.001], [-8.004, 0.0, -2.001], [-10.005, 1.308, -2.001], [-4.002, 0.0, -2.001], [-6.003, 1.308, -2.001], [0.0, 0.0, -2.001], [-2.001, 1.308, -2.001], [-16.008, 4.406, 0.0], [-18.009, 2.857, 0.0], [-12.006, 4.406, 0.0], [-14.007, 2.857, 0.0], [-8.004, 4.406, 0.0], [-10.005, 2.857, 0.0], [-4.002, 4.406, 0.0], [-6.003, 2.857, 0.0], [0.0, 4.406, 0.0], [-2.001, 2.857, 0.0], [-16.008, 0.0, 2.001], [-18.009, 1.308, 2.001], [-12.006, 0.0, 2.001], [-14.007, 1.308, 2.001], [-8.004, 0.0, 2.001], [-10.005, 1.308, 2.001], [-4.002, 0.0, 2.001], [-6.003, 1.308, 2.001], [0.0, 0.0, 2.001], [-2.001, 1.308, 2.001], [-16.008, 4.406, 4.002], [-18.009, 2.857, 4.002], [-12.006, 4.406, 4.002], [-14.007, 2.857, 4.002], [-8.004, 4.406, 4.002], [-10.005, 2.857, 4.002], [-4.002, 4.406, 4.002], [-6.003, 2.857, 4.002], [0.0, 4.406, 4.002], [-2.001, 2.857, 4.002], [-16.008, 0.0, 6.003], [-18.009, 1.308, 6.003], [-12.006, 0.0, 6.003], [-14.007, 1.308, 6.003], [-8.004, 0.0, 6.003], [-10.005, 1.308, 6.003], [-4.002, 0.0, 6.003], [-6.003, 1.308, 6.003], [0.0, 0.0, 6.003], [-2.001, 1.308, 6.003], [-12.006, 4.369, 7.941], [-3.994, 4.389, 7.974], [-16.043, 4.401, 8.01], [-19.998, 4.389, 8.006], [-8.014, 4.417, 8.006], [-14.04, 2.862, 7.992], [-10.001, 2.843, 8.011], [-6.013, 2.876, 7.985], [-1.99, 2.83, 8.045], [-18.009, 2.815, 8.049], [-12.022, 5.688, 9.88], [-3.995, 5.684, 9.945], [-14.025, 1.249, 9.943], [-15.998, 5.644, 10.04], [-0.0, 5.687, 9.995], [-8.04, 5.752, 9.977], [-2.004, 1.26, 10.072], [-10.039, 1.324, 10.049], [-6.005, 1.316, 10.001], [-17.997, 1.297, 10.135], [-12.048, 4.441, 11.854], [-4.016, 4.279, 11.853], [-15.955, 4.244, 12.021], [-10.022, 2.892, 12.096], [-0.036, 4.326, 11.925], [-7.988, 4.45, 11.964], [-13.889, 2.667, 12.039], [-2.028, 2.647, 12.22], [-18.033, 2.771, 12.273], [-6.064, 2.812, 12.052], [-12.684, 0.514, 13.667], [-3.652, -0.097, 14.056], [-0.61, 5.144, 14.406], [-15.21, 4.972, 14.531], [-10.109, 1.57, 14.672], [-8.05, 5.052, 14.604], [-18.383, 2.071, 15.088], [-6.032, 1.505, 14.555], [-1.36, 2.292, 15.088], [-11.223, 4.312, 15.631], [-17.824, 4.944, 15.871], [-14.548, 2.261, 15.717], [-4.965, 3.814, 15.966], [-0.061, 4.85, 17.896], [-3.23, 1.881, 17.503], [-6.765, 4.716, 18.06], [-10.043, 1.819, 17.716], [-13.393, 4.781, 17.677], [-16.555, 2.03, 17.92], [-16.232, 4.893, 18.532], [-19.466, 1.995, 18.654], [-2.974, 4.762, 18.369], [-6.264, 1.844, 18.824], [-9.682, 4.683, 18.199], [-12.895, 1.924, 18.422], [-18.581, 4.83, 20.505], [-1.942, 2.042, 20.428], [-4.983, 4.732, 20.513], [-8.606, 1.969, 20.715], [-11.804, 4.704, 20.377], [-14.993, 1.986, 20.72]]}, "structure_relaxed_in_r2scan": {"lattice_angstrom": [[0.0, 5.714, 0.0], [-20.01, 0.0, 0.0], [0.341, -1.983, 39.266]], "species": ["Sn", "Sn", "Sn", "Sn", "Sn", "Sn", "Sn", "Sn", "Sn", "Sn", "Sn", "Sn", "Sn", "Sn", "Sn", "Sn", "Sn", "Sn", "In", "P", "In", "In", "In", "P", "In", "P", "P", "P", "P", "P", "P", "P", "Ga", "P", "Ga", "Ga", "Ga", "Ga", "In", "In", "In", "In", "In", "P", "P", "P", "P", "P", "Ga", "P", "Ga", "P", "Ga", "P", "Ga", "P", "Ga", "P", "P", "In", "P", "In", "P", "In", "P", "In", "P", "In", "Ga", "P", "Ga", "P", "Ga", "P", "Ga", "P", "Ga", "P", "P", "In", "P", "In", "P", "In", "P", "In", "P", "In", "Ga", "P", "Ga", "P", "Ga", "P", "Ga", "P", "Ga", "P", "P", "In", "P", "In", "P", "In", "P", "In", "P", "In", "Ga", "P", "Ga", "P", "Ga", "P", "Ga", "P", "Ga", "P", "P", "P", "P", "P", "P", "In", "In", "In", "In", "In", "Ga", "Ga", "P", "Ga", "Ga", "Ga", "P", "P", "P", "P", "P", "P", "P", "In", "P", "P", "In", "In", "Sn", "Sn", "Sn", "Sn", "Sn", "Sn", "Sn", "Sn", "Sn", "Sn", "Sn", "Sn", "Sn", "Sn", "Sn", "Sn", "Sn", "Sn", "Sn", "Sn", "Sn", "Sn", "Sn", "Sn", "Sn", "Sn", "Sn", "Sn", "Sn", "Sn", "Sn", "Sn", "Sn"], "cartesian_positions_angstrom": [[-18.427, 4.472, -17.948], [-14.512, 1.622, -17.334], [-11.792, 4.177, -17.522], [-4.838, 4.384, -17.696], [-1.786, 1.378, -18.051], [-9.544, 2.142, -17.137], [-7.189, 3.504, -16.186], [-19.454, 3.164, -15.654], [-10.449, 1.308, -14.543], [-14.464, 1.818, -14.5], [-12.61, 5.097, -14.451], [-1.718, 1.602, -14.714], [-3.844, 5.289, -14.753], [-15.687, 4.706, -14.564], [-17.463, 1.494, -14.419], [-5.972, 1.514, -14.527], [-8.112, 5.418, -14.232], [-19.687, 5.444, -14.007], [-10.065, 2.806, -12.148], [-12.044, 4.398, -11.961], [-2.005, 2.863, -12.156], [-5.918, 2.87, -12.103], [-14.04, 2.877, -11.832], [-3.959, 4.51, -12.12], [-17.902, 2.779, -11.951], [-15.999, 4.454, -11.924], [-8.021, 4.307, -11.934], [-19.934, 4.299, -11.772], [-10.013, 1.311, -10.068], [-1.996, 1.335, -10.081], [-13.991, 1.256, -9.942], [-5.989, 1.319, -10.069], [-11.981, 5.698, -9.973], [-17.993, 1.286, -9.93], [-3.986, 5.724, -10.062], [-8.004, 5.73, -10.024], [-16.007, 5.719, -9.929], [-0.003, 5.742, -9.923], [-9.979, 2.843, -8.037], [-5.995, 2.849, -8.04], [-2.023, 2.846, -8.039], [-13.984, 2.864, -7.988], [-18.019, 2.88, -7.984], [-11.98, 4.394, -7.984], [-4.003, 4.422, -8.031], [-7.994, 4.417, -8.013], [-15.996, 4.386, -7.969], [-0.022, 4.404, -7.963], [-16.008, 0.0, -6.003], [-18.009, 1.308, -6.003], [-12.006, 0.0, -6.003], [-14.007, 1.308, -6.003], [-8.004, 0.0, -6.003], [-10.005, 1.308, -6.003], [-4.002, 0.0, -6.003], [-6.003, 1.308, -6.003], [0.0, 0.0, -6.003], [-2.001, 1.308, -6.003], [-16.008, 4.406, -4.002], [-18.009, 2.857, -4.002], [-12.006, 4.406, -4.002], [-14.007, 2.857, -4.002], [-8.004, 4.406, -4.002], [-10.005, 2.857, -4.002], [-4.002, 4.406, -4.002], [-6.003, 2.857, -4.002], [0.0, 4.406, -4.002], [-2.001, 2.857, -4.002], [-16.008, 0.0, -2.001], [-18.009, 1.308, -2.001], [-12.006, 0.0, -2.001], [-14.007, 1.308, -2.001], [-8.004, 0.0, -2.001], [-10.005, 1.308, -2.001], [-4.002, 0.0, -2.001], [-6.003, 1.308, -2.001], [0.0, 0.0, -2.001], [-2.001, 1.308, -2.001], [-16.008, 4.406, 0.0], [-18.009, 2.857, 0.0], [-12.006, 4.406, 0.0], [-14.007, 2.857, 0.0], [-8.004, 4.406, 0.0], [-10.005, 2.857, 0.0], [-4.002, 4.406, 0.0], [-6.003, 2.857, 0.0], [0.0, 4.406, 0.0], [-2.001, 2.857, 0.0], [-16.008, 0.0, 2.001], [-18.009, 1.308, 2.001], [-12.006, 0.0, 2.001], [-14.007, 1.308, 2.001], [-8.004, 0.0, 2.001], [-10.005, 1.308, 2.001], [-4.002, 0.0, 2.001], [-6.003, 1.308, 2.001], [0.0, 0.0, 2.001], [-2.001, 1.308, 2.001], [-16.008, 4.406, 4.002], [-18.009, 2.857, 4.002], [-12.006, 4.406, 4.002], [-14.007, 2.857, 4.002], [-8.004, 4.406, 4.002], [-10.005, 2.857, 4.002], [-4.002, 4.406, 4.002], [-6.003, 2.857, 4.002], [0.0, 4.406, 4.002], [-2.001, 2.857, 4.002], [-16.008, 0.0, 6.003], [-18.009, 1.308, 6.003], [-12.006, 0.0, 6.003], [-14.007, 1.308, 6.003], [-8.004, 0.0, 6.003], [-10.005, 1.308, 6.003], [-4.002, 0.0, 6.003], [-6.003, 1.308, 6.003], [0.0, 0.0, 6.003], [-2.001, 1.308, 6.003], [-12.002, 4.351, 7.935], [-3.996, 4.389, 8.002], [-16.045, 4.393, 7.996], [-20.014, 4.379, 7.992], [-8.009, 4.404, 7.992], [-14.042, 2.86, 7.987], [-9.991, 2.831, 8.016], [-6.003, 2.858, 8.008], [-2.007, 2.81, 8.065], [-18.018, 2.816, 8.052], [-12.024, 5.653, 9.882], [-4.01, 5.645, 10.02], [-14.02, 1.212, 9.9], [-16.017, 5.638, 10.022], [0.011, 5.664, 9.986], [-8.033, 5.714, 9.976], [-2.008, 1.233, 10.09], [-10.05, 1.289, 10.033], [-6.008, 1.286, 10.014], [-18.007, 1.284, 10.112], [-12.081, 4.473, 11.903], [-4.052, 4.273, 11.981], [-15.976, 4.148, 11.931], [-10.068, 2.905, 12.013], [0.028, 4.321, 11.917], [-7.996, 4.367, 11.931], [-13.882, 2.668, 11.944], [-1.993, 2.742, 12.147], [-18.05, 2.683, 12.3], [-6.07, 2.72, 12.122], [-12.858, 0.588, 13.7], [-3.78, -0.397, 14.401], [-0.166, 5.044, 14.507], [-15.195, 4.756, 14.367], [-10.086, 1.48, 14.518], [-8.25, 4.858, 14.558], [-18.514, 2.38, 15.271], [-6.194, 1.215, 14.567], [-1.36, 2.067, 14.89], [-11.297, 4.451, 15.712], [-17.564, 5.318, 15.794], [-14.036, 2.519, 16.096], [-5.253, 3.398, 16.135], [-0.078, 5.133, 17.81], [-3.042, 1.96, 17.286], [-6.568, 5.493, 17.723], [-10.376, 1.812, 17.345], [-13.452, 5.216, 17.768], [-15.986, 2.38, 18.38], [-16.332, 5.232, 18.409], [-19.089, 2.321, 18.62], [-2.894, 4.94, 18.528], [-6.293, 2.577, 19.07], [-9.35, 4.681, 18.027], [-12.78, 2.233, 19.016], [-18.549, 5.282, 20.363], [-1.851, 2.186, 19.948], [-5.252, 5.18, 20.372], [-8.841, 3.354, 20.617], [-11.758, 5.008, 20.336], [-15.224, 2.445, 21.298]]}}, {"contact_face": "(100)", "contact_strains_percent": [2.9, -1.3], "area_angstrom2": 114.3, "formula": "Ga30In34P65Sn60", "electron_barrier_eV": 0.9, "hole_barrier_eV": 0.84, "interface_energy_J_per_m2": 0.48, "k_mesh": [4, 2, 1], "largest_force_eV_per_angstrom": 0.075, "relaxation_settled": true, "thickest_mixed_layer_angstrom": 0.1, "contact_atoms": 60, "contact_atoms_over_3.6_angstrom_from_the_semiconductors": 41, "structure_from_the_learned_potential": {"lattice_angstrom": [[-8.004, 5.714, 0.0], [-4.002, -11.427, 0.0], [-0.884, -5.317, 41.713]], "species": ["Sn", "Sn", "Sn", "Sn", "Sn", "Sn", "Sn", "Sn", "Sn", "Sn", "Sn", "Sn", "Sn", "Sn", "Sn", "Sn", "Sn", "Sn", "Sn", "Sn", "Sn", "Sn", "Sn", "Sn", "In", "In", "In", "In", "In", "P", "P", "P", "P", "P", "P", "P", "P", "P", "P", "Ga", "Ga", "Ga", "Ga", "Ga", "In", "In", "In", "In", "In", "P", "P", "P", "P", "P", "Ga", "P", "Ga", "P", "Ga", "P", "Ga", "P", "Ga", "P", "P", "In", "P", "In", "P", "In", "P", "In", "P", "In", "Ga", "P", "Ga", "P", "Ga", "P", "Ga", "P", "Ga", "P", "P", "In", "P", "In", "P", "In", "P", "In", "P", "In", "Ga", "P", "Ga", "P", "Ga", "P", "Ga", "P", "Ga", "P", "P", "In", "P", "In", "P", "In", "P", "In", "P", "In", "Ga", "P", "Ga", "P", "Ga", "P", "Ga", "P", "Ga", "P", "P", "P", "P", "P", "P", "In", "In", "In", "In", "In", "Ga", "Ga", "Ga", "Ga", "P", "Ga", "P", "P", "P", "P", "P", "P", "P", "P", "In", "P", "In", "Sn", "In", "In", "Sn", "Sn", "Sn", "Sn", "Sn", "Sn", "Sn", "Sn", "Sn", "Sn", "Sn", "Sn", "Sn", "Sn", "Sn", "Sn", "Sn", "Sn", "Sn", "Sn", "Sn", "Sn", "Sn", "Sn", "Sn", "Sn", "Sn", "Sn", "Sn", "Sn", "Sn", "Sn", "Sn", "Sn", "Sn"], "cartesian_positions_angstrom": [[-1.497, -2.038, -18.336], [-7.399, -5.04, -17.848], [-4.214, -0.158, -18.311], [-6.908, 1.662, -18.221], [-4.747, -6.954, -17.824], [-9.261, -7.285, -18.45], [-10.282, -3.028, -17.364], [-11.708, -5.424, -18.494], [-8.256, -0.991, -18.313], [-5.722, -2.65, -17.523], [-3.25, -4.33, -17.594], [-6.242, -9.506, -17.372], [-8.116, 3.005, -15.751], [-4.41, 3.204, -15.821], [-5.228, -3.269, -14.746], [-9.518, -3.977, -14.645], [-2.308, -4.33, -14.616], [-1.914, 1.346, -14.533], [-8.234, -0.77, -14.556], [-6.093, 1.296, -14.409], [-4.534, -6.397, -14.533], [-7.606, 5.46, -14.285], [-3.956, -0.636, -14.278], [-7.487, -5.973, -14.244], [-10.024, -2.841, -12.06], [-6.034, -2.805, -12.007], [-1.993, -2.892, -12.089], [-5.988, 2.772, -12.028], [-6.027, -8.659, -12.041], [-8.035, -1.268, -11.966], [-7.959, 4.378, -11.951], [-4.059, -7.044, -12.005], [-8.004, -7.062, -11.939], [-3.98, -1.33, -11.798], [-6.014, -4.423, -10.056], [-1.994, -4.416, -10.044], [-10.002, -4.413, -10.051], [-5.981, 1.302, -9.968], [-1.973, 1.295, -9.985], [-4.008, -5.716, -10.026], [-7.993, 0.02, -9.974], [-7.987, 5.708, -9.98], [-8.005, -5.723, -9.99], [-3.972, 0.028, -9.895], [-6.007, -2.872, -8.026], [-10.005, -2.867, -8.026], [-1.997, -2.873, -8.023], [-5.999, 2.868, -7.992], [-5.986, -8.556, -8.002], [-3.99, -7.008, -8.013], [-8.004, -1.316, -7.999], [-8.004, 4.401, -7.993], [-7.998, -7.017, -7.992], [-3.998, -1.331, -7.961], [-8.004, -5.714, -6.003], [-6.003, 1.308, -6.003], [-8.004, 0.0, -6.003], [-10.005, -4.406, -6.003], [-4.002, -5.714, -6.003], [-2.001, 1.308, -6.003], [-4.002, 0.0, -6.003], [-6.003, -4.406, -6.003], [0.0, 0.0, -6.003], [-2.001, -4.406, -6.003], [-8.004, -7.021, -4.002], [-6.003, 2.857, -4.002], [-8.004, -1.308, -4.002], [-10.005, -2.857, -4.002], [-4.002, -7.021, -4.002], [-6.003, -8.57, -4.002], [-4.002, -1.308, -4.002], [-6.003, -2.857, -4.002], [-8.004, 4.406, -4.002], [-2.001, -2.857, -4.002], [-8.004, -5.714, -2.001], [-6.003, 1.308, -2.001], [-8.004, 0.0, -2.001], [-10.005, -4.406, -2.001], [-4.002, -5.714, -2.001], [-2.001, 1.308, -2.001], [-4.002, 0.0, -2.001], [-6.003, -4.406, -2.001], [0.0, 0.0, -2.001], [-2.001, -4.406, -2.001], [-8.004, -7.021, 0.0], [-6.003, 2.857, 0.0], [-8.004, -1.308, 0.0], [-10.005, -2.857, 0.0], [-4.002, -7.021, 0.0], [-6.003, -8.57, 0.0], [-4.002, -1.308, 0.0], [-6.003, -2.857, 0.0], [-8.004, 4.406, 0.0], [-2.001, -2.857, 0.0], [-8.004, -5.714, 2.001], [-6.003, 1.308, 2.001], [-8.004, 0.0, 2.001], [-10.005, -4.406, 2.001], [-4.002, -5.714, 2.001], [-2.001, 1.308, 2.001], [-4.002, 0.0, 2.001], [-6.003, -4.406, 2.001], [0.0, 0.0, 2.001], [-2.001, -4.406, 2.001], [-8.004, -7.021, 4.002], [-6.003, 2.857, 4.002], [-8.004, -1.308, 4.002], [-10.005, -2.857, 4.002], [-4.002, -7.021, 4.002], [-6.003, -8.57, 4.002], [-4.002, -1.308, 4.002], [-6.003, -2.857, 4.002], [-8.004, 4.406, 4.002], [-2.001, -2.857, 4.002], [-8.004, -5.714, 6.003], [-6.003, 1.308, 6.003], [-8.004, 0.0, 6.003], [-10.005, -4.406, 6.003], [-4.002, -5.714, 6.003], [-2.001, 1.308, 6.003], [-4.002, 0.0, 6.003], [-6.003, -4.406, 6.003], [0.0, 0.0, 6.003], [-2.001, -4.406, 6.003], [-7.991, 4.391, 7.959], [-4.019, -1.319, 7.99], [-8.006, -1.325, 8.006], [-4.008, -7.036, 7.991], [-8.015, -7.003, 8.024], [-6.029, -8.554, 7.985], [-1.997, -2.849, 7.99], [-6.013, -2.867, 8.011], [-5.999, 2.84, 8.026], [-10.003, -2.887, 8.048], [-8.017, 5.728, 9.898], [-4.045, 0.026, 9.945], [-7.985, -0.018, 9.991], [-3.988, -5.733, 9.976], [-2.033, 1.289, 9.941], [-8.023, -5.748, 10.062], [-1.986, -4.46, 9.952], [-6.009, -4.413, 10.058], [-6.036, 1.339, 10.087], [-10.0, -4.411, 10.093], [-4.018, -1.414, 11.863], [-8.084, 4.486, 11.875], [-3.978, -7.097, 11.897], [-7.94, -7.148, 12.02], [-1.957, -2.923, 11.931], [-8.007, -1.358, 12.012], [-5.912, -8.762, 12.082], [-6.037, -2.931, 12.141], [-6.066, 2.881, 12.164], [-10.006, -2.996, 12.254], [-0.887, 0.472, 13.676], [-3.583, -0.33, 14.185], [-4.068, -5.927, 14.156], [-8.204, -6.196, 14.438], [-1.831, -4.215, 14.365], [-5.752, 1.481, 14.598], [-7.818, -0.501, 14.544], [-10.423, -4.379, 14.753], [-6.217, -4.19, 14.702], [-7.916, 3.058, 16.398], [-8.195, -8.328, 16.502], [-3.232, -2.392, 16.15], [-3.534, -7.778, 16.262], [-8.646, -1.796, 17.114], [-5.617, -9.382, 17.438], [-5.776, -3.064, 17.469], [-1.632, -0.79, 18.053], [-10.011, -4.45, 18.2], [-7.292, -5.741, 18.14], [-3.802, -5.394, 18.068], [-8.875, 0.962, 18.169], [-6.033, 3.951, 18.708], [-4.666, -0.28, 18.704], [-3.814, -6.47, 20.799], [-8.603, 4.259, 20.852], [-9.042, -2.623, 20.722], [-6.042, 2.261, 21.5], [-6.48, -4.458, 20.774], [-3.114, 0.433, 21.242], [-7.238, -0.205, 20.331], [-7.814, -7.214, 20.821], [-4.536, -2.282, 20.946], [-5.414, -8.852, 20.276], [-2.038, -3.986, 20.83], [-11.03, -4.793, 21.407]]}, "structure_relaxed_in_r2scan": {"lattice_angstrom": [[-8.004, 5.714, 0.0], [-4.002, -11.427, 0.0], [-0.924, -5.279, 41.663]], "species": ["Sn", "Sn", "Sn", "Sn", "Sn", "Sn", "Sn", "Sn", "Sn", "Sn", "Sn", "Sn", "Sn", "Sn", "Sn", "Sn", "Sn", "Sn", "Sn", "Sn", "Sn", "Sn", "Sn", "Sn", "In", "In", "In", "In", "In", "P", "P", "P", "P", "P", "P", "P", "P", "P", "P", "Ga", "Ga", "Ga", "Ga", "Ga", "In", "In", "In", "In", "In", "P", "P", "P", "P", "P", "Ga", "P", "Ga", "P", "Ga", "P", "Ga", "P", "Ga", "P", "P", "In", "P", "In", "P", "In", "P", "In", "P", "In", "Ga", "P", "Ga", "P", "Ga", "P", "Ga", "P", "Ga", "P", "P", "In", "P", "In", "P", "In", "P", "In", "P", "In", "Ga", "P", "Ga", "P", "Ga", "P", "Ga", "P", "Ga", "P", "P", "In", "P", "In", "P", "In", "P", "In", "P", "In", "Ga", "P", "Ga", "P", "Ga", "P", "Ga", "P", "Ga", "P", "P", "P", "P", "P", "P", "In", "In", "In", "In", "In", "Ga", "Ga", "Ga", "Ga", "P", "Ga", "P", "P", "P", "P", "P", "P", "P", "P", "In", "P", "In", "Sn", "In", "In", "Sn", "Sn", "Sn", "Sn", "Sn", "Sn", "Sn", "Sn", "Sn", "Sn", "Sn", "Sn", "Sn", "Sn", "Sn", "Sn", "Sn", "Sn", "Sn", "Sn", "Sn", "Sn", "Sn", "Sn", "Sn", "Sn", "Sn", "Sn", "Sn", "Sn", "Sn", "Sn", "Sn", "Sn", "Sn"], "cartesian_positions_angstrom": [[-1.506, -2.073, -18.346], [-7.453, -5.037, -17.791], [-4.235, -0.181, -18.243], [-6.866, 1.649, -18.194], [-4.72, -6.959, -17.811], [-9.262, -7.311, -18.516], [-10.223, -3.07, -17.376], [-11.692, -5.443, -18.427], [-8.24, -1.014, -18.318], [-5.709, -2.699, -17.586], [-3.259, -4.349, -17.531], [-6.191, -9.55, -17.413], [-8.146, 3.02, -15.742], [-4.357, 3.187, -15.857], [-5.27, -3.209, -14.772], [-9.498, -3.929, -14.639], [-2.323, -4.353, -14.609], [-1.901, 1.382, -14.545], [-8.253, -0.804, -14.514], [-6.129, 1.317, -14.451], [-4.538, -6.413, -14.549], [-7.59, 5.471, -14.293], [-3.957, -0.603, -14.302], [-7.5, -5.963, -14.254], [-10.033, -2.839, -12.045], [-6.019, -2.814, -12.007], [-2.014, -2.898, -12.104], [-6.01, 2.767, -12.052], [-6.039, -8.653, -12.032], [-8.029, -1.287, -11.934], [-7.978, 4.377, -11.964], [-4.069, -7.046, -12.004], [-8.018, -7.064, -11.949], [-3.986, -1.307, -11.82], [-6.015, -4.426, -10.054], [-2.001, -4.412, -10.049], [-10.009, -4.42, -10.049], [-5.985, 1.307, -9.98], [-1.98, 1.291, -9.989], [-4.01, -5.719, -10.021], [-7.994, 0.026, -9.967], [-7.994, 5.698, -9.985], [-8.008, -5.728, -9.994], [-3.979, 0.026, -9.897], [-6.012, -2.871, -8.03], [-10.009, -2.868, -8.03], [-2.0, -2.873, -8.027], [-6.0, 2.867, -7.999], [-5.989, -8.557, -8.008], [-3.993, -7.01, -8.007], [-8.008, -1.315, -7.994], [-8.007, 4.399, -7.99], [-8.0, -7.018, -7.991], [-4.003, -1.331, -7.96], [-8.004, -5.714, -6.003], [-6.003, 1.308, -6.003], [-8.004, 0.0, -6.003], [-10.005, -4.406, -6.003], [-4.002, -5.714, -6.003], [-2.001, 1.308, -6.003], [-4.002, 0.0, -6.003], [-6.003, -4.406, -6.003], [0.0, 0.0, -6.003], [-2.001, -4.406, -6.003], [-8.004, -7.021, -4.002], [-6.003, 2.857, -4.002], [-8.004, -1.308, -4.002], [-10.005, -2.857, -4.002], [-4.002, -7.021, -4.002], [-6.003, -8.57, -4.002], [-4.002, -1.308, -4.002], [-6.003, -2.857, -4.002], [-8.004, 4.406, -4.002], [-2.001, -2.857, -4.002], [-8.004, -5.714, -2.001], [-6.003, 1.308, -2.001], [-8.004, 0.0, -2.001], [-10.005, -4.406, -2.001], [-4.002, -5.714, -2.001], [-2.001, 1.308, -2.001], [-4.002, 0.0, -2.001], [-6.003, -4.406, -2.001], [0.0, 0.0, -2.001], [-2.001, -4.406, -2.001], [-8.004, -7.021, 0.0], [-6.003, 2.857, 0.0], [-8.004, -1.308, 0.0], [-10.005, -2.857, 0.0], [-4.002, -7.021, 0.0], [-6.003, -8.57, 0.0], [-4.002, -1.308, 0.0], [-6.003, -2.857, 0.0], [-8.004, 4.406, 0.0], [-2.001, -2.857, 0.0], [-8.004, -5.714, 2.001], [-6.003, 1.308, 2.001], [-8.004, 0.0, 2.001], [-10.005, -4.406, 2.001], [-4.002, -5.714, 2.001], [-2.001, 1.308, 2.001], [-4.002, 0.0, 2.001], [-6.003, -4.406, 2.001], [0.0, 0.0, 2.001], [-2.001, -4.406, 2.001], [-8.004, -7.021, 4.002], [-6.003, 2.857, 4.002], [-8.004, -1.308, 4.002], [-10.005, -2.857, 4.002], [-4.002, -7.021, 4.002], [-6.003, -8.57, 4.002], [-4.002, -1.308, 4.002], [-6.003, -2.857, 4.002], [-8.004, 4.406, 4.002], [-2.001, -2.857, 4.002], [-8.004, -5.714, 6.003], [-6.003, 1.308, 6.003], [-8.004, 0.0, 6.003], [-10.005, -4.406, 6.003], [-4.002, -5.714, 6.003], [-2.001, 1.308, 6.003], [-4.002, 0.0, 6.003], [-6.003, -4.406, 6.003], [0.0, 0.0, 6.003], [-2.001, -4.406, 6.003], [-7.992, 4.393, 7.959], [-4.015, -1.313, 7.992], [-8.0, -1.32, 8.001], [-4.001, -7.036, 7.985], [-8.013, -7.005, 8.02], [-6.023, -8.555, 7.992], [-1.996, -2.849, 7.998], [-6.007, -2.866, 8.019], [-5.997, 2.838, 8.038], [-9.995, -2.885, 8.054], [-8.016, 5.725, 9.909], [-4.036, 0.032, 9.957], [-7.981, -0.018, 9.995], [-3.98, -5.73, 9.972], [-2.025, 1.302, 9.952], [-8.01, -5.744, 10.06], [-1.98, -4.454, 9.959], [-5.996, -4.41, 10.059], [-6.034, 1.344, 10.101], [-9.998, -4.415, 10.087], [-4.005, -1.411, 11.871], [-8.067, 4.496, 11.902], [-3.958, -7.093, 11.888], [-7.922, -7.145, 12.015], [-1.94, -2.907, 11.931], [-8.0, -1.383, 12.001], [-5.892, -8.756, 12.106], [-6.012, -2.936, 12.15], [-6.051, 2.891, 12.183], [-10.002, -3.013, 12.255], [-0.91, 0.488, 13.701], [-3.59, -0.378, 14.207], [-4.088, -5.936, 14.153], [-8.17, -6.191, 14.429], [-1.83, -4.224, 14.365], [-5.715, 1.498, 14.625], [-7.788, -0.501, 14.489], [-10.41, -4.399, 14.767], [-6.209, -4.135, 14.756], [-7.926, 2.953, 16.377], [-8.098, -8.349, 16.493], [-3.299, -2.431, 16.187], [-3.526, -7.778, 16.27], [-8.661, -1.82, 16.992], [-5.555, -9.41, 17.501], [-5.844, -2.977, 17.576], [-1.544, -0.837, 18.018], [-9.979, -4.415, 18.176], [-7.249, -5.77, 18.087], [-3.95, -5.384, 18.082], [-8.952, 0.894, 18.17], [-5.99, 3.943, 18.628], [-4.649, -0.238, 18.661], [-3.906, -6.423, 20.832], [-8.593, 4.246, 20.835], [-9.058, -2.625, 20.76], [-6.089, 2.304, 21.42], [-6.515, -4.451, 20.753], [-3.158, 0.403, 21.297], [-7.233, -0.186, 20.3], [-7.826, -7.237, 20.799], [-4.516, -2.282, 20.868], [-5.414, -8.868, 20.339], [-2.05, -4.002, 20.829], [-11.061, -4.773, 21.441]]}}, {"contact_face": "(100)", "contact_strains_percent": [0.5, -2.9], "area_angstrom2": 91.5, "formula": "Ga24In28P52Sn46", "electron_barrier_eV": 0.89, "hole_barrier_eV": 0.85, "interface_energy_J_per_m2": 0.56, "k_mesh": [6, 2, 1], "largest_force_eV_per_angstrom": 0.084, "relaxation_settled": true, "thickest_mixed_layer_angstrom": 0.0, "contact_atoms": 46, "contact_atoms_over_3.6_angstrom_from_the_semiconductors": 30, "structure_from_the_learned_potential": {"lattice_angstrom": [[0.0, 5.714, 0.0], [-16.008, 0.0, 0.0], [0.08, 2.851, 40.839]], "species": ["Sn", "Sn", "Sn", "Sn", "Sn", "Sn", "Sn", "Sn", "In", "In", "P", "P", "In", "P", "In", "P", "P", "P", "P", "Ga", "Ga", "P", "Ga", "Ga", "In", "In", "In", "In", "P", "P", "P", "P", "Ga", "P", "Ga", "P", "Ga", "P", "Ga", "P", "P", "In", "P", "In", "P", "In", "P", "In", "Ga", "P", "Ga", "P", "Ga", "P", "Ga", "P", "P", "In", "P", "In", "P", "In", "P", "In", "Ga", "P", "Ga", "P", "Ga", "P", "Ga", "P", "P", "In", "P", "In", "P", "In", "P", "In", "Ga", "P", "Ga", "P", "Ga", "P", "Ga", "P", "P", "P", "P", "P", "In", "In", "In", "In", "Ga", "Ga", "P", "Ga", "Ga", "P", "P", "P", "P", "In", "P", "In", "P", "P", "In", "In", "Sn", "Sn", "Sn", "Sn", "Sn", "Sn", "Sn", "Sn", "Sn", "Sn", "Sn", "Sn", "Sn", "Sn", "Sn", "Sn", "Sn", "Sn", "Sn", "Sn", "Sn", "Sn", "Sn", "Sn", "Sn", "Sn", "Sn", "Sn", "Sn", "Sn", "Sn", "Sn", "Sn", "Sn", "Sn", "Sn", "Sn", "Sn"], "cartesian_positions_angstrom": [[-2.047, 1.467, -14.771], [-15.762, 5.464, -14.453], [-13.484, 1.506, -14.452], [-6.613, 1.607, -14.495], [-9.726, 1.907, -14.403], [-4.352, 5.466, -14.442], [-11.494, 5.153, -14.281], [-8.371, 4.928, -14.324], [-1.996, 2.848, -12.268], [-13.94, 2.878, -12.048], [-15.973, 4.387, -12.075], [-4.029, 4.398, -12.069], [-6.044, 2.87, -12.017], [-11.938, 4.406, -11.841], [-9.999, 2.822, -11.756], [-8.039, 4.399, -11.809], [-1.999, 1.332, -10.152], [-14.022, 1.31, -10.038], [-5.97, 1.305, -10.02], [-0.012, 5.712, -10.07], [-3.978, 5.708, -10.056], [-10.002, 1.249, -9.851], [-12.028, 5.734, -9.908], [-7.972, 5.743, -9.895], [-1.993, 2.821, -8.063], [-14.05, 2.848, -8.015], [-5.952, 2.854, -8.007], [-10.005, 2.906, -7.946], [-0.021, 4.423, -8.042], [-3.967, 4.419, -8.034], [-12.042, 4.388, -7.964], [-7.966, 4.387, -7.959], [-12.006, 0.0, -6.003], [-14.007, 1.308, -6.003], [-8.004, 0.0, -6.003], [-10.005, 1.308, -6.003], [-4.002, 0.0, -6.003], [-6.003, 1.308, -6.003], [0.0, 0.0, -6.003], [-2.001, 1.308, -6.003], [-12.006, 4.406, -4.002], [-14.007, 2.857, -4.002], [-8.004, 4.406, -4.002], [-10.005, 2.857, -4.002], [-4.002, 4.406, -4.002], [-6.003, 2.857, -4.002], [0.0, 4.406, -4.002], [-2.001, 2.857, -4.002], [-12.006, 0.0, -2.001], [-14.007, 1.308, -2.001], [-8.004, 0.0, -2.001], [-10.005, 1.308, -2.001], [-4.002, 0.0, -2.001], [-6.003, 1.308, -2.001], [0.0, 0.0, -2.001], [-2.001, 1.308, -2.001], [-12.006, 4.406, 0.0], [-14.007, 2.857, 0.0], [-8.004, 4.406, 0.0], [-10.005, 2.857, 0.0], [-4.002, 4.406, 0.0], [-6.003, 2.857, 0.0], [0.0, 4.406, 0.0], [-2.001, 2.857, 0.0], [-12.006, 0.0, 2.001], [-14.007, 1.308, 2.001], [-8.004, 0.0, 2.001], [-10.005, 1.308, 2.001], [-4.002, 0.0, 2.001], [-6.003, 1.308, 2.001], [0.0, 0.0, 2.001], [-2.001, 1.308, 2.001], [-12.006, 4.406, 4.002], [-14.007, 2.857, 4.002], [-8.004, 4.406, 4.002], [-10.005, 2.857, 4.002], [-4.002, 4.406, 4.002], [-6.003, 2.857, 4.002], [0.0, 4.406, 4.002], [-2.001, 2.857, 4.002], [-12.006, 0.0, 6.003], [-14.007, 1.308, 6.003], [-8.004, 0.0, 6.003], [-10.005, 1.308, 6.003], [-4.002, 0.0, 6.003], [-6.003, 1.308, 6.003], [0.0, 0.0, 6.003], [-2.001, 1.308, 6.003], [-4.041, 4.382, 7.958], [-15.973, 4.381, 7.958], [-8.04, 4.414, 8.034], [-11.982, 4.416, 8.038], [-2.004, 2.901, 7.949], [-6.055, 2.848, 8.013], [-13.963, 2.843, 8.016], [-10.012, 2.813, 8.068], [-4.038, 5.735, 9.899], [-15.99, 5.728, 9.902], [-2.007, 1.241, 9.849], [-8.032, 5.701, 10.059], [-11.997, 5.704, 10.067], [-6.038, 1.296, 10.025], [-13.993, 1.299, 10.035], [-10.011, 1.325, 10.16], [-3.966, 4.388, 11.81], [-2.008, 2.814, 11.752], [-0.067, 4.4, 11.829], [-5.961, 2.859, 12.024], [-7.98, 4.385, 12.07], [-12.049, 4.382, 12.073], [-14.081, 2.866, 12.039], [-10.019, 2.838, 12.282], [-3.598, 4.922, 14.323], [-0.488, 5.084, 14.298], [-7.654, 5.484, 14.425], [-2.207, 1.886, 14.4], [-5.364, 1.584, 14.486], [-14.588, 1.526, 14.457], [-12.296, 5.483, 14.439], [-9.981, 1.443, 14.778], [-11.354, 1.838, 17.505], [-14.509, 1.825, 17.331], [-1.755, 1.82, 17.285], [-5.012, 1.807, 17.369], [-8.203, 1.721, 17.548], [-13.251, 4.608, 17.229], [-0.519, 4.622, 17.331], [-3.856, 4.631, 17.392], [-7.102, 4.521, 17.211], [-10.158, 4.654, 17.724], [-12.961, 4.659, 20.366], [-0.153, 4.66, 20.289], [-3.339, 4.638, 20.315], [-6.57, 4.641, 20.369], [-9.736, 4.642, 20.598], [-14.979, 1.808, 20.484], [-2.19, 1.784, 20.255], [-5.362, 1.787, 20.454], [-8.587, 1.79, 20.519], [-11.777, 1.805, 20.57], [-14.673, 1.748, 23.602], [-1.771, 1.802, 23.129], [-4.835, 1.671, 23.602], [-8.07, 1.779, 23.438], [-11.41, 1.765, 23.537], [-0.58, 4.703, 23.347], [-3.725, 4.584, 23.287], [-6.91, 4.67, 23.462], [-10.182, 4.682, 23.566], [-13.43, 4.683, 23.526]]}, "structure_relaxed_in_r2scan": {"lattice_angstrom": [[0.0, 5.714, 0.0], [-16.008, 0.0, 0.0], [0.046, 2.837, 40.782]], "species": ["Sn", "Sn", "Sn", "Sn", "Sn", "Sn", "Sn", "Sn", "In", "In", "P", "P", "In", "P", "In", "P", "P", "P", "P", "Ga", "Ga", "P", "Ga", "Ga", "In", "In", "In", "In", "P", "P", "P", "P", "Ga", "P", "Ga", "P", "Ga", "P", "Ga", "P", "P", "In", "P", "In", "P", "In", "P", "In", "Ga", "P", "Ga", "P", "Ga", "P", "Ga", "P", "P", "In", "P", "In", "P", "In", "P", "In", "Ga", "P", "Ga", "P", "Ga", "P", "Ga", "P", "P", "In", "P", "In", "P", "In", "P", "In", "Ga", "P", "Ga", "P", "Ga", "P", "Ga", "P", "P", "P", "P", "P", "In", "In", "In", "In", "Ga", "Ga", "P", "Ga", "Ga", "P", "P", "P", "P", "In", "P", "In", "P", "P", "In", "In", "Sn", "Sn", "Sn", "Sn", "Sn", "Sn", "Sn", "Sn", "Sn", "Sn", "Sn", "Sn", "Sn", "Sn", "Sn", "Sn", "Sn", "Sn", "Sn", "Sn", "Sn", "Sn", "Sn", "Sn", "Sn", "Sn", "Sn", "Sn", "Sn", "Sn", "Sn", "Sn", "Sn", "Sn", "Sn", "Sn", "Sn", "Sn"], "cartesian_positions_angstrom": [[-2.025, 1.545, -14.824], [-15.79, 5.412, -14.487], [-13.522, 1.51, -14.48], [-6.686, 1.599, -14.49], [-9.711, 1.958, -14.419], [-4.335, 5.514, -14.445], [-11.481, 5.184, -14.295], [-8.416, 4.865, -14.377], [-2.001, 2.832, -12.26], [-13.937, 2.873, -12.056], [-15.977, 4.373, -12.07], [-4.038, 4.383, -12.081], [-6.068, 2.866, -12.02], [-11.938, 4.407, -11.85], [-9.997, 2.817, -11.752], [-8.05, 4.417, -11.833], [-2.001, 1.323, -10.153], [-14.014, 1.31, -10.046], [-5.979, 1.304, -10.026], [-0.007, 5.706, -10.068], [-3.983, 5.7, -10.062], [-10.006, 1.247, -9.849], [-12.027, 5.726, -9.907], [-7.978, 5.744, -9.899], [-1.996, 2.819, -8.071], [-14.05, 2.845, -8.022], [-5.956, 2.852, -8.014], [-10.006, 2.902, -7.952], [-0.02, 4.42, -8.034], [-3.974, 4.416, -8.031], [-12.041, 4.386, -7.958], [-7.969, 4.387, -7.96], [-12.006, 0.0, -6.003], [-14.007, 1.308, -6.003], [-8.004, 0.0, -6.003], [-10.005, 1.308, -6.003], [-4.002, 0.0, -6.003], [-6.003, 1.308, -6.003], [0.0, 0.0, -6.003], [-2.001, 1.308, -6.003], [-12.006, 4.406, -4.002], [-14.007, 2.857, -4.002], [-8.004, 4.406, -4.002], [-10.005, 2.857, -4.002], [-4.002, 4.406, -4.002], [-6.003, 2.857, -4.002], [0.0, 4.406, -4.002], [-2.001, 2.857, -4.002], [-12.006, 0.0, -2.001], [-14.007, 1.308, -2.001], [-8.004, 0.0, -2.001], [-10.005, 1.308, -2.001], [-4.002, 0.0, -2.001], [-6.003, 1.308, -2.001], [0.0, 0.0, -2.001], [-2.001, 1.308, -2.001], [-12.006, 4.406, 0.0], [-14.007, 2.857, 0.0], [-8.004, 4.406, 0.0], [-10.005, 2.857, 0.0], [-4.002, 4.406, 0.0], [-6.003, 2.857, 0.0], [0.0, 4.406, 0.0], [-2.001, 2.857, 0.0], [-12.006, 0.0, 2.001], [-14.007, 1.308, 2.001], [-8.004, 0.0, 2.001], [-10.005, 1.308, 2.001], [-4.002, 0.0, 2.001], [-6.003, 1.308, 2.001], [0.0, 0.0, 2.001], [-2.001, 1.308, 2.001], [-12.006, 4.406, 4.002], [-14.007, 2.857, 4.002], [-8.004, 4.406, 4.002], [-10.005, 2.857, 4.002], [-4.002, 4.406, 4.002], [-6.003, 2.857, 4.002], [0.0, 4.406, 4.002], [-2.001, 2.857, 4.002], [-12.006, 0.0, 6.003], [-14.007, 1.308, 6.003], [-8.004, 0.0, 6.003], [-10.005, 1.308, 6.003], [-4.002, 0.0, 6.003], [-6.003, 1.308, 6.003], [0.0, 0.0, 6.003], [-2.001, 1.308, 6.003], [-4.037, 4.385, 7.962], [-15.973, 4.384, 7.958], [-8.032, 4.416, 8.035], [-11.984, 4.418, 8.036], [-2.0, 2.9, 7.954], [-6.05, 2.848, 8.018], [-13.963, 2.842, 8.024], [-10.009, 2.814, 8.076], [-4.027, 5.738, 9.905], [-15.988, 5.722, 9.908], [-2.001, 1.244, 9.852], [-8.022, 5.695, 10.071], [-11.997, 5.7, 10.074], [-6.025, 1.3, 10.034], [-13.999, 1.304, 10.046], [-10.005, 1.319, 10.162], [-3.953, 4.41, 11.842], [-2.007, 2.809, 11.76], [-0.068, 4.403, 11.852], [-5.936, 2.859, 12.032], [-7.967, 4.378, 12.094], [-12.04, 4.364, 12.079], [-14.081, 2.864, 12.056], [-10.005, 2.826, 12.278], [-3.578, 4.864, 14.388], [-0.51, 5.139, 14.316], [-7.663, 5.512, 14.462], [-2.258, 1.938, 14.43], [-5.311, 1.597, 14.507], [-14.526, 1.522, 14.49], [-12.247, 5.433, 14.482], [-9.981, 1.53, 14.841], [-11.445, 1.843, 17.506], [-14.593, 1.824, 17.342], [-1.743, 1.735, 17.298], [-5.151, 1.867, 17.384], [-8.263, 1.743, 17.558], [-13.26, 4.645, 17.33], [-0.381, 4.593, 17.343], [-3.884, 4.715, 17.426], [-7.002, 4.561, 17.275], [-10.11, 4.663, 17.613], [-12.985, 4.662, 20.38], [-0.214, 4.635, 20.282], [-3.392, 4.613, 20.297], [-6.672, 4.68, 20.361], [-9.784, 4.617, 20.565], [-14.966, 1.803, 20.412], [-2.147, 1.761, 20.249], [-5.27, 1.824, 20.438], [-8.543, 1.761, 20.506], [-11.716, 1.784, 20.531], [-14.666, 1.785, 23.454], [-1.83, 1.8, 23.209], [-4.93, 1.701, 23.526], [-8.038, 1.861, 23.374], [-11.559, 1.725, 23.475], [-0.497, 4.7, 23.306], [-3.675, 4.596, 23.246], [-6.78, 4.728, 23.418], [-10.212, 4.585, 23.508], [-13.343, 4.676, 23.459]]}}, {"contact_face": "(100)", "contact_strains_percent": [-2.9, -5.8], "area_angstrom2": 68.6, "formula": "Ga18In21P39Sn36", "electron_barrier_eV": 0.82, "hole_barrier_eV": 0.91, "interface_energy_J_per_m2": 0.44, "k_mesh": [6, 2, 1], "largest_force_eV_per_angstrom": 0.038, "relaxation_settled": true, "thickest_mixed_layer_angstrom": 0.0, "contact_atoms": 36, "contact_atoms_over_3.6_angstrom_from_the_semiconductors": 24, "structure_from_the_learned_potential": {"lattice_angstrom": [[0.0, 5.714, 0.0], [-12.006, 0.0, 0.0], [-4.183, -0.017, 42.24]], "species": ["Sn", "Sn", "Sn", "Sn", "Sn", "Sn", "In", "P", "P", "In", "In", "P", "P", "P", "P", "Ga", "Ga", "Ga", "In", "In", "In", "P", "P", "P", "Ga", "P", "Ga", "P", "Ga", "P", "P", "In", "P", "In", "P", "In", "Ga", "P", "Ga", "P", "Ga", "P", "P", "In", "P", "In", "P", "In", "Ga", "P", "Ga", "P", "Ga", "P", "P", "In", "P", "In", "P", "In", "Ga", "P", "Ga", "P", "Ga", "P", "P", "P", "P", "In", "In", "In", "Ga", "Ga", "Ga", "P", "P", "P", "P", "In", "In", "P", "P", "In", "Sn", "Sn", "Sn", "Sn", "Sn", "Sn", "Sn", "Sn", "Sn", "Sn", "Sn", "Sn", "Sn", "Sn", "Sn", "Sn", "Sn", "Sn", "Sn", "Sn", "Sn", "Sn", "Sn", "Sn", "Sn", "Sn", "Sn", "Sn", "Sn", "Sn"], "cartesian_positions_angstrom": [[-9.793, 1.424, -14.584], [-2.454, 1.52, -14.443], [-5.61, 1.907, -14.554], [-0.123, 5.508, -14.427], [-7.55, 5.394, -14.25], [-4.25, 4.896, -14.37], [-9.977, 2.862, -12.183], [-0.008, 4.393, -12.073], [-7.937, 4.357, -11.925], [-2.051, 2.888, -12.014], [-5.962, 2.785, -11.872], [-4.04, 4.411, -11.82], [-10.004, 1.33, -10.104], [-1.973, 1.309, -10.025], [-6.01, 1.254, -9.91], [-11.99, 5.719, -10.055], [-8.024, 5.716, -9.974], [-3.978, 5.74, -9.902], [-10.019, 2.826, -8.037], [-1.966, 2.854, -8.008], [-6.011, 2.887, -7.975], [-11.988, 4.421, -8.038], [-8.033, 4.399, -7.996], [-3.978, 4.388, -7.962], [-8.004, 0.0, -6.003], [-10.005, 1.308, -6.003], [-4.002, 0.0, -6.003], [-6.003, 1.308, -6.003], [0.0, 0.0, -6.003], [-2.001, 1.308, -6.003], [-8.004, 4.406, -4.002], [-10.005, 2.857, -4.002], [-4.002, 4.406, -4.002], [-6.003, 2.857, -4.002], [0.0, 4.406, -4.002], [-2.001, 2.857, -4.002], [-8.004, 0.0, -2.001], [-10.005, 1.308, -2.001], [-4.002, 0.0, -2.001], [-6.003, 1.308, -2.001], [0.0, 0.0, -2.001], [-2.001, 1.308, -2.001], [-8.004, 4.406, 0.0], [-10.005, 2.857, 0.0], [-4.002, 4.406, 0.0], [-6.003, 2.857, 0.0], [0.0, 4.406, 0.0], [-2.001, 2.857, 0.0], [-8.004, 0.0, 2.001], [-10.005, 1.308, 2.001], [-4.002, 0.0, 2.001], [-6.003, 1.308, 2.001], [0.0, 0.0, 2.001], [-2.001, 1.308, 2.001], [-8.004, 4.406, 4.002], [-10.005, 2.857, 4.002], [-4.002, 4.406, 4.002], [-6.003, 2.857, 4.002], [0.0, 4.406, 4.002], [-2.001, 2.857, 4.002], [-8.004, 0.0, 6.003], [-10.005, 1.308, 6.003], [-4.002, 0.0, 6.003], [-6.003, 1.308, 6.003], [0.0, 0.0, 6.003], [-2.001, 1.308, 6.003], [-4.025, 4.386, 7.964], [-11.975, 4.394, 7.992], [-8.021, 4.416, 8.033], [-1.993, 2.885, 7.976], [-6.036, 2.85, 8.01], [-9.99, 2.823, 8.037], [-4.029, 5.73, 9.913], [-11.99, 5.717, 9.967], [-8.02, 5.71, 10.051], [-1.998, 1.25, 9.91], [-6.031, 1.302, 10.025], [-10.004, 1.32, 10.1], [-3.971, 4.41, 11.839], [-2.054, 2.784, 11.871], [-5.95, 2.87, 12.022], [-0.066, 4.346, 11.906], [-7.993, 4.381, 12.063], [-10.033, 2.855, 12.173], [-3.759, 4.839, 14.408], [-0.398, 5.366, 14.24], [-7.869, 5.527, 14.402], [-2.368, 1.825, 14.519], [-5.516, 1.507, 14.457], [-10.203, 1.433, 14.582], [-4.877, 1.786, 17.228], [-7.714, 1.511, 18.108], [-10.654, 1.774, 17.38], [-1.801, 1.605, 17.524], [-7.716, 4.34, 17.054], [-10.455, 4.618, 18.201], [-1.136, 4.437, 16.931], [-4.788, 4.625, 17.74], [-7.554, 4.557, 21.683], [-10.543, 4.562, 21.053], [-1.696, 4.565, 21.184], [-4.709, 4.558, 20.601], [-7.677, 1.694, 20.95], [-10.648, 1.702, 21.722], [-1.564, 1.703, 20.486], [-4.527, 1.696, 21.279], [-10.41, 1.617, 24.681], [-13.554, 1.787, 24.864], [-4.464, 1.545, 24.112], [-7.275, 1.784, 25.028], [-11.04, 4.449, 25.271], [-1.766, 4.626, 24.041], [-4.566, 4.381, 25.127], [-7.592, 4.624, 24.547]]}, "structure_relaxed_in_r2scan": {"lattice_angstrom": [[0.0, 5.714, 0.0], [-12.006, 0.0, 0.0], [-4.201, 0.182, 41.979]], "species": ["Sn", "Sn", "Sn", "Sn", "Sn", "Sn", "In", "P", "P", "In", "In", "P", "P", "P", "P", "Ga", "Ga", "Ga", "In", "In", "In", "P", "P", "P", "Ga", "P", "Ga", "P", "Ga", "P", "P", "In", "P", "In", "P", "In", "Ga", "P", "Ga", "P", "Ga", "P", "P", "In", "P", "In", "P", "In", "Ga", "P", "Ga", "P", "Ga", "P", "P", "In", "P", "In", "P", "In", "Ga", "P", "Ga", "P", "Ga", "P", "P", "P", "P", "In", "In", "In", "Ga", "Ga", "Ga", "P", "P", "P", "P", "In", "In", "P", "P", "In", "Sn", "Sn", "Sn", "Sn", "Sn", "Sn", "Sn", "Sn", "Sn", "Sn", "Sn", "Sn", "Sn", "Sn", "Sn", "Sn", "Sn", "Sn", "Sn", "Sn", "Sn", "Sn", "Sn", "Sn", "Sn", "Sn", "Sn", "Sn", "Sn", "Sn"], "cartesian_positions_angstrom": [[-9.905, 1.532, -14.63], [-2.463, 1.614, -14.75], [-5.573, 1.941, -14.522], [-0.155, 5.505, -14.211], [-7.601, 5.431, -14.237], [-4.406, 4.875, -14.503], [-9.99, 2.856, -12.142], [-0.045, 4.328, -11.941], [-7.959, 4.367, -11.916], [-2.064, 2.75, -12.138], [-5.936, 2.852, -11.85], [-3.974, 4.425, -11.931], [-10.009, 1.314, -10.086], [-1.985, 1.313, -10.032], [-5.994, 1.253, -9.942], [-12.007, 5.71, -9.999], [-8.02, 5.722, -9.966], [-3.962, 5.721, -9.957], [-10.014, 2.832, -8.038], [-1.982, 2.851, -8.021], [-6.002, 2.872, -7.991], [-11.995, 4.409, -8.0], [-8.02, 4.396, -7.992], [-3.986, 4.394, -7.984], [-8.004, 0.0, -6.003], [-10.005, 1.308, -6.003], [-4.002, 0.0, -6.003], [-6.003, 1.308, -6.003], [0.0, 0.0, -6.003], [-2.001, 1.308, -6.003], [-8.004, 4.406, -4.002], [-10.005, 2.857, -4.002], [-4.002, 4.406, -4.002], [-6.003, 2.857, -4.002], [0.0, 4.406, -4.002], [-2.001, 2.857, -4.002], [-8.004, 0.0, -2.001], [-10.005, 1.308, -2.001], [-4.002, 0.0, -2.001], [-6.003, 1.308, -2.001], [0.0, 0.0, -2.001], [-2.001, 1.308, -2.001], [-8.004, 4.406, 0.0], [-10.005, 2.857, 0.0], [-4.002, 4.406, 0.0], [-6.003, 2.857, 0.0], [0.0, 4.406, 0.0], [-2.001, 2.857, 0.0], [-8.004, 0.0, 2.001], [-10.005, 1.308, 2.001], [-4.002, 0.0, 2.001], [-6.003, 1.308, 2.001], [0.0, 0.0, 2.001], [-2.001, 1.308, 2.001], [-8.004, 4.406, 4.002], [-10.005, 2.857, 4.002], [-4.002, 4.406, 4.002], [-6.003, 2.857, 4.002], [0.0, 4.406, 4.002], [-2.001, 2.857, 4.002], [-8.004, 0.0, 6.003], [-10.005, 1.308, 6.003], [-4.002, 0.0, 6.003], [-6.003, 1.308, 6.003], [0.0, 0.0, 6.003], [-2.001, 1.308, 6.003], [-4.015, 4.402, 7.99], [-11.988, 4.405, 8.0], [-8.014, 4.417, 8.008], [-2.0, 2.878, 7.991], [-6.02, 2.858, 8.02], [-9.995, 2.838, 8.039], [-4.04, 5.737, 9.962], [-11.988, 5.738, 9.978], [-7.998, 5.726, 10.008], [-2.008, 1.271, 9.95], [-6.016, 1.33, 10.039], [-9.997, 1.33, 10.095], [-4.026, 4.46, 11.948], [-2.07, 2.882, 11.854], [-5.928, 2.774, 12.144], [-0.039, 4.384, 11.93], [-7.947, 4.354, 11.96], [-10.007, 2.878, 12.152], [-3.638, 4.854, 14.548], [-0.382, 5.446, 14.258], [-7.829, 5.525, 14.238], [-2.443, 1.902, 14.494], [-5.524, 1.653, 14.769], [-10.095, 1.549, 14.633], [-4.716, 1.874, 17.824], [-7.604, 1.122, 18.213], [-10.864, 1.688, 17.44], [-1.804, 1.523, 17.299], [-7.909, 3.404, 16.28], [-9.924, 4.608, 18.113], [-0.635, 4.407, 17.017], [-5.424, 4.726, 17.288], [-7.297, 4.639, 21.969], [-9.975, 4.566, 21.026], [-2.315, 4.569, 21.009], [-5.032, 4.551, 20.159], [-8.091, 1.767, 21.041], [-10.888, 1.706, 21.725], [-1.403, 1.713, 20.254], [-4.194, 1.713, 20.975], [-10.343, 1.549, 24.663], [-13.316, 1.753, 24.533], [-4.526, 1.211, 23.856], [-7.424, 1.993, 24.16], [-11.533, 4.458, 25.032], [-2.254, 4.662, 23.913], [-4.256, 3.53, 25.768], [-6.792, 4.846, 24.833]]}}], "notes_on_the_results": {"notes": ["in cells 1, 2 and 4 the thin contact has sheared, changed its structure or lost its order, as most atoms in its middle have left its crystal's sites, and the interface energy includes what that gained"]}, "run_times": ["structure search with the learned potential PET-MAD, 6 runs (114 to 203 atoms): 401 to 1,592 s each on 16 vCPUs (AMD EPYC).", "r²SCAN relaxation in our DFT code, 3 runs (114 to 179 atoms): 174 to 991 s each on 16 vCPUs (AMD EPYC, Intel Xeon).", "r²SCAN single point in our DFT code (179 atoms): 993 s on 60 vCPUs (Intel Xeon).", "r²SCAN relaxation in our DFT code (189 atoms): 190 s on 60 vCPUs (Intel Xeon).", "r²SCAN single point in our DFT code (189 atoms): 110 s on 60 vCPUs (AMD EPYC).", "r²SCAN single point in our DFT code, 2 runs (114 to 150 atoms): 120 to 212 s each on 16 vCPUs (AMD EPYC, Intel Xeon)."]}